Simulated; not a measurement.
{"formula": "Na2SnS3·7H2O", "space_group": "P-1", "property": "Bader charges", "method": {"name": "r²SCAN+rVV10, with Bader's analysis of the density", "program": "our DFT code", "known_error": "In our tests on over 100 crystals, our DFT code's and VASP's mean charges of an element differed by 0.01 e in the median, and by about 0.3 e at most, in perchlorates, where our DFT code's match a calculation with all the electrons."}, "notes": ["Sites are numbered by element in the order of the structure's list, and are given only where an element's atoms differ by 0.05 e or more.", "A Bader charge is not an oxidation state: in a salt it's usually smaller, and in an alloy it also counts how the atoms share the space.", "Our own script averages the atoms' charges, and gives any maximum of the density on a bond between two like atoms of a non-metal or metalloid to those atoms.", "The values leave out spin–orbit coupling.", "The remaining notes are on the crystal's structure and ground state.", "The gap in r²SCAN+rVV10 is typically 20 to 30% too narrow, by our tests."], "values": {"mean_charges_e": {"Na": 0.89, "Sn": 1.59, "O": -1.25, "H": 0.6, "S": -0.99}, "charges_of_unlike_sites_e": {"O1": -1.22, "O2": -1.26, "O3": -1.24, "O4": -1.27, "O5": -1.24, "O6": -1.27, "O7": -1.24, "S1": -1.05, "S2": -0.95, "S3": -0.99}, "mean_basin_volumes_Å3": {"Na": 8.4, "Sn": 18.9, "O": 20.1, "H": 2.4, "S": 34.4}}, "structure": {"cell": {"a": 6.902, "b": 9.595, "c": 10.104, "alpha": 92.22, "beta": 92.7, "gamma": 106.87}, "sites": [["Na", "2i", 0.0981, 0.4737, 0.1575], ["Na", "2i", 0.2906, 0.3674, 0.4432], ["Sn", "2i", 0.4332, 0.0953, 0.8804], ["O", "2i", 0.0335, 0.2147, 0.5648], ["O", "2i", 0.0474, 0.3592, 0.9377], ["O", "2i", 0.1621, 0.2563, 0.2336], ["O", "2i", 0.1688, 0.5696, 0.3815], ["O", "2i", 0.2459, 0.656, 0.8023], ["O", "2i", 0.4156, 0.4868, 0.6478], ["O", "2i", 0.4971, 0.7856, 0.5074], ["H", "2i", 0.0376, 0.1784, 0.2458], ["H", "2i", 0.0385, 0.7407, 0.0579], ["H", "2i", 0.0706, 0.8555, 0.4911], ["H", "2i", 0.0643, 0.618, 0.3918], ["H", "2i", 0.0901, 0.1548, 0.6221], ["H", "2i", 0.1833, 0.3504, 0.9239], ["H", "2i", 0.2417, 0.2065, 0.1838], ["H", "2i", 0.2644, 0.756, 0.777], ["H", "2i", 0.2908, 0.6456, 0.4162], ["H", "2i", 0.3271, 0.6626, 0.8861], ["H", "2i", 0.3492, 0.5514, 0.6927], ["H", "2i", 0.4319, 0.1392, 0.5511], ["H", "2i", 0.4411, 0.8389, 0.5722], ["H", "2i", 0.444, 0.4292, 0.7201], ["S", "2i", 0.255, 0.9753, 0.6833], ["S", "2i", 0.2598, 0.98, 0.074], ["S", "2i", 0.5038, 0.3466, 0.9167]], "relaxed_in": "r²SCAN+rVV10", "starting_structure": "a calculated one from the Alexandria database"}, "ground_state": {"method": "r²SCAN+rVV10", "program": "our DFT code", "energy_above_hull_meV_per_atom": 6, "magnetic_order": "none"}, "notes_on_the_results": {"notes": ["The basins leave out 2% of the cell, where the density is under 0.001 electrons per bohr³."]}, "run_times": {"this_property": ["Our DFT code, r²SCAN+rVV10 single point with Bader charges (54 atoms, 72 k-points): 44 s on 16 vCPUs (Intel Xeon)."]}}